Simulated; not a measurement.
{"formula": "MoS2", "space_group": "P6_3/mmc", "property": "point defect", "of": {"defect": "Ir on Mo's site"}, "method": {"name": "DD-RSH-CAM supercell at one k-point, with the atoms relaxed from where r²SCAN+rVV10 left them after a search in PBEsol, and corrected for its size, with r²SCAN+rVV10's changes of energy in a larger supercell of 114 atoms", "program": "VASP 6.6.1, with our DFT code for the band gap and the permittivities, and pydefect 0.10.1 for the correction", "known_error": "Only four levels of V to Ni in semiconductors were checked, which were 0.5 eV from measured ones on average and up to 1.2; those tests had no larger supercell, no relaxation in the hybrid and no 4d or 5d guest. This method failed a later check on impurities of many sorts, though it would have passed without the cases in Ge. It missed 6 of 24 measured levels, and we allowed at most a fifth. With each missed one put at a band edge, it was off by 19% of the gap on average, and a guess of mid-gap by 28%. That leaves out 82 more, which it hadn't settled or hadn't been run for. Of the 17 in hosts other than Ge it missed 3, and was off by 14%, against that guess's 25%."}, "notes": ["Charges from +3 to −3 were calculated, in a supercell of 54 atoms whose images lie 9.5 Å apart. There, at one mean-value k-point, away from Γ, VASP relaxed 32 defect structures with PBEsol, and then, with r²SCAN+rVV10, the best at each charge that the defect held. A relaxation stops, often at its first step in the second functional, once it is predicted to gain under 4 meV more in the first or 8 meV in the second, and that gain is counted. One that runs out of steps may have up to 50 meV left. The size correction (after Kumagai and Oba) uses a static permittivity of 5.8 to 14.8 by axis.", "Where Ir has a partly filled d or f shell, its levels are less sure, since its starting structures and spins come from semilocal functionals, and a hybrid too can misplace such a shell.", "Each charge's spin was chosen at a k-point that splits degenerate levels, and in PBEsol unless another came close there, so a higher one may be the true one. Only the nearest neighbours are listed, so longer bonds may be left out.", "Spin–orbit coupling is left out, though it is strong in the 5d shell of Ir, so any level or spin that involves that shell is less sure."], "caution": "The crystal's structure or ground state is in some doubt; see the notes after the results.", "structure": {"cell": {"a": 3.173, "c": 12.435}, "sites": [["Mo", "2c", "1/3", "2/3", 0.25], ["S", "4f", "1/3", "2/3", 0.6249]], "relaxed_in": "r²SCAN+rVV10", "starting_structure": "a measured one from the Crystallography Open Database"}, "values": {"host_band_gap_eV": 1.47, "stable_charges": [1, 0, -1], "further_charges_may_be_stable": true, "transition_levels": [{"charges": "+1/0", "above_valence_band_eV": 0.47, "below_conduction_band_eV": 1.01}, {"charges": "0/-1", "above_valence_band_eV": 0.83, "below_conduction_band_eV": 0.65}], "capture_of_a_carrier": {"charge_before": -1, "captures": "hole", "zero_phonon_line_eV": 0.83, "relaxation_energy_eV": 0.2, "mean_phonon_energy_meV": 19, "huang_rhys_factor": null, "classical_barrier_to_nonradiative_capture_eV": 0.5, "emission_peak_if_radiative_eV": 0.63, "emission_width_at_300_K_eV": 0.24}}, "ground_state": {"method": "r²SCAN+rVV10", "program": "our DFT code", "energy_above_hull_meV_per_atom": 0, "magnetic_order": "none"}, "notes_on_the_results": {"notes": ["VASP then relaxed the perfect cell and seven of the defect's structures in DD-RSH-CAM, on the same lattice but without dispersion forces. The perfect cell's atoms moved by up to 0.02 Å, which gained 0.23 eV, and the defect's structures were given the same moves beforehand. The valence-band top is the perfect cell's highest level, moved by r²SCAN's step from its k-point to the true top. The gap of 1.47 eV is DD-RSH-CAM's by our DFT code on r²SCAN's structure, less the 0.01 eV by which relaxing narrowed it at the cell's k-point. DD-RSH-CAM's share of exact exchange falls from 100% at short range to 8% at long range, which is the inverse of the crystal's electronic permittivity, and is half way between at 0.3 Å. Where a band edge is made of d levels whose shell isn't full, DD-RSH-CAM's gap can be far too wide: by 1 to 3 eV in the monoxides from MnO to NiO (Liu et al., 2020, J. Phys.: Condens. Matter 32, 015502). In our tests it is 0.7 eV too wide in TiO₂, whose shell is empty, and in LiCoO₂, whose cobalt has no moment, it is 6.5 eV where HSE06 gives 4.2.", "With r²SCAN+rVV10, VASP also relaxed the states that are stable or nearly so in a larger supercell, of 114 atoms whose images lie 13.8 Å apart, and corrected them likewise. That changed their energies by +0.21 eV at +2, +0.19 eV at +1, +0.13 eV at 0, +0.12 eV at −1 and +0.09 eV at −2. DD-RSH-CAM wasn't run in that cell, and its energies at those charges are given the same changes.", "As the Fermi level rises through the gap, the defect's charge goes from +1 to 0, then −1. (+1/0) lies 0.47 eV above the valence-band top and 1.01 eV below the conduction-band bottom. (0/−1) lies 0.83 eV above the valence-band top and 0.65 eV below the conduction-band bottom.", "Counting from the valence-band top, the study from r²SCAN+rVV10's energies, in HSE06's gap of 1.5 eV, has (+1/0) at 0.58 eV; (0/−1) at 0.83 eV. That puts (+1/0) 0.89 eV and (0/−1) 0.64 eV below HSE06's conduction-band bottom.", "At a charge of −1, it has 5 S at 2.28 to 2.40 Å and 1 Mo at 2.77 Å, where Mo had 6 S at 2.39 Å (of which 1 S is now 3.26 Å away), and lies 0.6 Å off the site. At a charge of 0, with one unpaired electron and 70% of the atoms' spin on two Mo and one Ir, it has 6 S at 2.33 to 2.38 Å, where Mo had 6 S at 2.39 Å, and lies 0.3 Å off the site. At a charge of +1, it has 6 S at 2.32 to 2.39 Å, where Mo had 6 S at 2.39 Å, and lies 0.3 Å off the site.", "At a charge of +3 the run of a structure that isn't among the stable ones in r²SCAN didn't finish soundly, and is left out.", "The defect's own relaxation in DD-RSH-CAM gained 0.01 eV at +2, 0.00 eV at +1, 0.01 eV at 0, 0.01 eV at −1, 0.01 eV at −2 and 0.01 eV at −3.", "At a charge of −1 the defect can capture a hole from the valence-band top, which frees 0.83 eV. The atoms then move, by 12.3 amu^½ Å in mass-weighted distance, and give 0.20 eV to phonons, so the emission peaks at 0.63 eV. By the forces that set off that motion, the phonons' mean energy is 19 meV, and so the Huang–Rhys factor is 11. That makes the band 0.14 eV wide at half its height in the cold, and 0.24 eV at 300 K. The two states' parabolas cross 0.50 eV up, which is the classical barrier to capture without light. Any error in DD-RSH-CAM's gap passes into these energies. Stiff modes rule the phonons' mean energy, and far softer ones the atoms' motion, so that Huang–Rhys factor can't be trusted. This isn't the light of a transition within Ir's own d or f shells, which wasn't calculated. This hybrid's light wasn't checked against measurement.", "The functionals r²SCAN+rVV10, HSE06 and DD-RSH-CAM agree that this defect can turn positive (a donor level) or negative (an acceptor level), and that it is stable at a charge of +1, 0 and −1. A level counts here however deep it is, and needn't dope the crystal. Further charges may be stable in DD-RSH-CAM. Of the levels that can be compared, (+1/0) differs most: r²SCAN+rVV10, HSE06 and DD-RSH-CAM put it 39%, 34% and 32% of the way up their gaps, and differ by 7% of the gap. These results aren't independent: each hybrid starts from r²SCAN+rVV10's structures and spins and tries no other charge, and r²SCAN+rVV10 takes HSE06's band edges.", "Across a series of dopants on Mo's site in this crystal, r²SCAN+rVV10, HSE06 and DD-RSH-CAM agree on the trend of the levels that all three give as values. Among 20 dopants, 224 pairs of those levels have the same charges and lie at least 5% of the gap apart in some functional, and all three put 224 of these pairs in the same order. That leaves out any level that one of them doesn't settle, on which they may agree less. On whether a dopant can turn positive, negative, both or neither anywhere in the gap, they agree for 19 of the 20 whose stable charges all three give.", "The remaining notes are on the crystal's structure and ground state.", "At its size, the gap in r²SCAN+rVV10 is typically 20 to 40% too narrow, by our tests, and can be under half the real one."]}, "run_times": {"this_property": ["Our DFT code, r²SCAN DFPT permittivity and Born charges with their ground state (6 atoms, 243 k-points, further k-points of its own for the field's response): 32 s on 4 vCPUs (Intel Xeon).", "Our DFT code, RPA@r²SCAN dielectric matrix at one q-point with its ground state (6 atoms, 9 k-points, 973 empty bands, 150 eV screening cutoff): 5 s on 16 vCPUs (AMD EPYC).", "Our DFT code, DD-RSH-CAM single point (6 atoms, 243 k-points): 16 s on 16 vCPUs (AMD EPYC).", "Our DFT code, DD-RSH-CAM's screened stand-in single point with band energies (6 atoms, 243 k-points, bands at 4 k-points): 43 s on 16 vCPUs (AMD EPYC).", "Our DFT code, r²SCAN single point, 2 runs (6 atoms): 4 s (98 k-points) and 9 s (432 k-points) on 4 vCPUs (Intel Xeon).", "Our DFT code, r²SCAN single point with band energies, 4 runs (6 atoms): from 7 s (98 k-points, bands at 8 k-points) to 11 s (98 k-points, bands at 79 k-points) on 4 vCPUs (Intel Xeon), summing to 34 s.", "Our DFT code, HSE06 single point with band energies (6 atoms, 243 k-points, bands at 4 k-points): 47 s on 16 vCPUs (Intel Xeon).", "Our DFT code, r²SCAN DFPT Γ-point phonons, permittivity and Born charges with their ground state (6 atoms, 243 k-points, further k-points of its own for the field's response): 12 s on 16 vCPUs (Intel Xeon).", "pydefect, finite-size charge corrections, 57 runs: 2 to 4 s each on 4 vCPUs, summing to 2.2 min.", "Its runs, timed or not, include those on the perfect crystal, and the semilocal search for the defect's structures."]}}